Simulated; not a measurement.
{"series": "recombinative desorption, as the cover of the other sites changes (reaction: Cl* + H* → HCl(g); crystal: Si; face: (001)-2×1; at facing atoms of two dimer rows (Si–Cl and Ge–H))", "what_changes": "the cover of the other sites", "about": "These values are gathered from the members' own records, and the series may have further members that aren't given here. A pair of members is compared in the methods that have both. The methods disagree on it if two put it in opposite orders, each by more than any stated margin, and it's otherwise too close to tell if one is within that margin. Signs are counted likewise. A percentage is null where the mean size is within the margin. Agreement between methods doesn't show that they're right.", "quantities": [{"quantity": "the reaction energy, in eV", "methods_and_checks": ["Plane-wave PAW DFT on slabs in the DFT code, with no zero-point terms. A learned potential proposed the structures, r²SCAN+rVV10 converged them, and any other method is a single point on those. This sort of step missed our check against measurements. Against 6 measured barriers to the desorption of H₂ from Si, Ge and diamond, and of HCl and HBr from Ge, with zero-point terms added and the lowest of our mechanisms for each, r²SCAN+rVV10 was off by 0.33 eV on average (15% of their mean size), and too high in 4. On the same structures the error was 0.34 eV (15%) in HSE06-D3(BJ), 0.43 eV (19%) in rev-vdW-DF2, 0.49 eV (21%) in RPBE. Of 8 differences over 0.3 eV between those cases, r²SCAN+rVV10 had the right sign in 8, and was off by 0.63 eV (39%) on average. Most of the references rest on desorption peaks with an assumed prefactor, and are uncertain by about 15%. The largest misses, on diamond, are each for one mechanism. RPBE has no dispersion term, so can put a state that dispersion binds, as it does a large adsorbed molecule, far too high. The methods' agreement is therefore also counted without it."], "members": [{"member": "H", "note": "Its own record lists a doubt.", "r²SCAN+rVV10": 2.9, "HSE06-D3(BJ)": 2.91, "rev-vdW-DF2": 2.82, "RPBE": 2.46}, {"member": "none", "note": "Its own record lists a doubt.", "r²SCAN+rVV10": 2.29, "HSE06-D3(BJ)": 2.17, "rev-vdW-DF2": 1.77, "RPBE": 1.43}], "agreement": {"margin": 0.03, "all methods but RPBE": {"on_each_member's_sign": {"agree": 2, "disagree": 0}, "on_each_pair's_order": {"agree": 1, "disagree": 0}}, "all methods": {"on_each_member's_sign": {"agree": 2, "disagree": 0}, "on_each_pair's_order": {"agree": 1, "disagree": 0}}, "HSE06-D3(BJ) against r²SCAN+rVV10": {"on_each_member's_sign": {"agree": 2, "disagree": 0}, "on_each_pair's_order": {"agree": 1, "disagree": 0}, "mean_difference": -0.055, "mean_absolute_difference_as_percent_of_the_mean_size": 2.5, "mean_absolute_difference_in_changes_between_members_as_percent_of_their_mean_size": 21.3}, "rev-vdW-DF2 against r²SCAN+rVV10": {"on_each_member's_sign": {"agree": 2, "disagree": 0}, "on_each_pair's_order": {"agree": 1, "disagree": 0}, "mean_difference": -0.3, "mean_absolute_difference_as_percent_of_the_mean_size": 11.6, "mean_absolute_difference_in_changes_between_members_as_percent_of_their_mean_size": 72.1}, "RPBE against r²SCAN+rVV10": {"on_each_member's_sign": {"agree": 2, "disagree": 0}, "on_each_pair's_order": {"agree": 1, "disagree": 0}, "mean_difference": -0.65, "mean_absolute_difference_as_percent_of_the_mean_size": 25.0, "mean_absolute_difference_in_changes_between_members_as_percent_of_their_mean_size": 68.9}}}]}